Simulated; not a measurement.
{"formula": "C12H20CoN2O12", "space_group": "P-1", "property": "band gap", "method": {"name": "HSE06, without phonons or spin–orbit coupling", "program": "dft", "known_error": "In our tests on 44 magnetic insulators of 3d metals, HSE06 missed the measured gap, mostly an edge of absorption, by 0.7 eV on average, and was usually too wide."}, "notes": ["Whether the gap is direct is judged in the zone of the magnetic cell, which is twice as large as the crystal's primitive cell and folds its bands.", "Excitations within a partly filled d shell can absorb light far below this gap.", "The remaining notes are on the crystal's structure and ground state.", "r²SCAN+U+rVV10 can choose the wrong magnetic order, or give one to a crystal that really has none.", "With a U, an order of the d orbitals can distort a crystal far more than it really does."], "caution": "The crystal's structure or ground state is in some doubt; see the notes after the results.", "structure": {"cell": {"a": 7.256, "b": 7.52, "c": 7.802, "alpha": 100.21, "beta": 102.99, "gamma": 94.92}, "sites": [["N", "2i", 0.381, 0.2946, 0.7703], ["H", "2i", 0.0428, 0.926, 0.3321], ["H", "2i", 0.0678, 0.3737, 0.1105], ["H", "2i", 0.0821, 0.6786, 0.0816], ["H", "2i", 0.084, 0.9135, 0.6579], ["H", "2i", 0.2199, 0.696, 0.7679], ["H", "2i", 0.2952, 0.2911, 0.3318], ["H", "2i", 0.3292, 0.4871, 0.972], ["H", "2i", 0.3516, 0.1173, 0.0292], ["H", "2i", 0.3738, 0.9544, 0.1281], ["H", "2i", 0.4083, 0.1029, 0.5572], ["Co", "1a", 0, 0, 0], ["C", "2i", 0.1936, 0.6382, 0.4036], ["C", "2i", 0.2511, 0.5139, 0.531], ["C", "2i", 0.2596, 0.5667, 0.713], ["C", "2i", 0.3014, 0.343, 0.4717], ["C", "2i", 0.3205, 0.4545, 0.8298], ["C", "2i", 0.3656, 0.2359, 0.5924], ["O", "2i", 0.0168, 0.727, 0.9766], ["O", "2i", 0.0352, 0.9997, 0.7404], ["O", "2i", 0.1587, 0.7941, 0.4664], ["O", "2i", 0.1873, 0.5787, 0.2399], ["O", "2i", 0.2981, 0.0549, 0.1119], ["O", "2i", 0.4582, 0.1998, 0.8849]], "relaxed_in": "r²SCAN+U+rVV10 (U = 2.3 eV on Co)", "starting_structure": "a measured one from the Crystallography Open Database"}, "values": {"band_gap_eV": 3.29, "gap_type": "direct", "least_direct_gap_eV": 3.29, "sizes_of_the_largest_moments_within_atomic_spheres_μB": {"Co": 2.65}}, "ground_state": {"method": "r²SCAN+U+rVV10", "program": "dft", "energy_above_hull_meV_per_atom": 198, "band_gap_eV": 2.49, "magnetic_order": "antiferromagnetic", "kind_of_order_is_decided_in_this_method": false}, "notes_on_the_results": {"notes": ["The remaining notes are on the crystal's structure and ground state.", "Its volume ends 6% smaller than in the measured structure from which it began. The calculation leaves out thermal and zero-point expansion.", "The crystal's relaxation began in space group C2/m with 47 atoms in the primitive cell, and didn't keep that symmetry.", "The magnetic order is undecided, since the orders that were compared may have ended in different structures or states."]}, "run_times": {"this_property": ["HSE06 single point with band energies (94 atoms, 12 k-points, bands at 7 k-points, spin-polarised): 1.8 min on 32 vCPUs (AMD EPYC)."]}}